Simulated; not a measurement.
{"formula": "Zn(N3)2", "space_group": "P2_1/c", "property": "point defect", "of": {"defect": "O on N's site", "site": ["N", "4e", 0.1604, 0.5378, 0.6741]}, "method": {"name": "DD-RSH-CAM supercell at one k-point, with the atoms held where r²SCAN+rVV10 left them after a search in PBEsol, and corrected for its size", "program": "VASP 6.6.1, with our DFT code for the band gap and the permittivities, and pydefect 0.10.1 for the correction", "known_error": "Seventeen donors' levels were 0.19 eV from measured ones on average, but the six deeper than 0.1 eV were 0.4 off and the worst 1.7."}, "notes": ["Only the nearest neighbours are listed, so longer bonds may be left out.", "The remaining notes are on the crystal's structure and ground state.", "r²SCAN makes azides too stable beside N₂. So an azide can seem stable though the real one would release energy by giving off N₂.", "The gap in r²SCAN+rVV10 is typically 20 to 30% too narrow, by our tests."], "caution": "Some of these results are doubtful; see the notes after them.", "structure": {"cell": {"a": 3.433, "b": 16.053, "c": 7.275, "beta": 111.31}, "sites": [["Zn", "4e", 0.0558, 0.0847, 0.1026], ["N", "4e", 0.1604, 0.5378, 0.6741], ["N", "4e", 0.1965, 0.74, 0.6392], ["N", "4e", 0.2962, 0.7016, 0.2324], ["N", "4e", 0.3633, 0.0961, 0.5355], ["N", "4e", 0.3938, 0.6386, 0.3318], ["N", "4e", 0.4065, 0.5677, 0.8233]], "relaxed_in": "r²SCAN+rVV10", "starting_structure": "a calculated one from the Materials Project"}, "values": {"host_band_gap_eV": 6.99, "stable_charges": [1, -1], "further_charges_may_be_stable": true, "transition_levels": [{"charges": "+1/-1", "above_valence_band_eV": 2.98, "below_conduction_band_eV": 4.01}]}, "ground_state": {"method": "r²SCAN+rVV10", "program": "our DFT code", "energy_above_hull_meV_per_atom": 405, "magnetic_order": "none"}, "notes_on_the_results": {"notes": ["Charges from +1 to −1 were calculated, in a supercell of 112 atoms whose images lie 9.1 Å apart. There, at one mean-value k-point, away from Γ, VASP relaxed eleven defect structures with PBEsol, and then, with r²SCAN+rVV10, the best at each charge that the defect held. A relaxation stops, often at its first step in the second functional, once it is predicted to gain under 4 meV more in the first or 8 meV in the second, and that gain is counted. One that runs out of steps may have up to 50 meV left. The size correction (after Kumagai and Oba) uses a static permittivity of 3.7 to 7.2 by axis. Of three sites it is on the one that is lowest at a charge of +1, by 0.76 and 4.41 eV in PBEsol. Its other charges were started only there, and on another site its levels may differ. Of the six sites that N has, only three were calculated.", "VASP then ran DD-RSH-CAM on three of the defect's structures and on the perfect cell, with the atoms held. Those are the states that were stable in r²SCAN or might become so, and the hybrid hasn't tested any other charge. The valence-band top is the perfect cell's highest level, moved by r²SCAN's step from its k-point to the true top, and the gap of 7.0 eV is DD-RSH-CAM's by our DFT code. DD-RSH-CAM's share of exact exchange falls from 100% at short range to 33% at long range, which is the inverse of the crystal's electronic permittivity, and is half way between at 0.4 Å.", "As the Fermi level rises through the gap, the defect's charge goes from +1 to −1. (+1/−1) lies 2.98 eV above the valence-band top and 4.01 eV below the conduction-band bottom. It takes more than one electron at once, but there the charge 0 lies 0.04 eV higher, so near that a negative U isn't shown.", "Counting from the valence-band top, the study from r²SCAN+rVV10's energies, in HSE06's gap of 4.9 eV, has (+1/−1) at 1.68 eV. That puts (+1/−1) 3.22 eV below HSE06's conduction-band bottom.", "At a charge of +1, it has 1 N at 1.20 Å, where N had 1 N at 1.21 Å, and 2 Zn atoms have moved 0.8 to 0.9 Å away from the defect's site. At a charge of −1, it has 3 Zn at 1.87 to 2.01 Å, where N had 1 N at 1.21 Å and 2 Zn at 2.03 Å (of which 1 N is now 2.87 Å away), and lies 1.4 Å off the site.", "At a charge of −1, DD-RSH-CAM leaves a force of 1.5 eV/Å, net of any in the perfect cell, on an atom, so that state might gain up to some tenths of an eV by relaxing."]}, "run_times": {"this_property": ["Our DFT code, r²SCAN DFPT permittivity and Born charges with their ground state (28 atoms, 28 k-points, further k-points of its own for the field's response): 14 s on 16 vCPUs (AMD EPYC).", "Our DFT code, RPA@r²SCAN dielectric matrix at one q-point with its ground state (28 atoms, 3 k-points, 1,558 empty bands, 150 eV screening cutoff): 54 s on 16 vCPUs (AMD EPYC).", "Our DFT code, DD-RSH-CAM single point (28 atoms, 18 k-points): 1.8 min on 16 vCPUs (AMD EPYC).", "Our DFT code, DD-RSH-CAM's screened stand-in single point with band energies (28 atoms, 18 k-points, bands at 5 k-points): 2.9 min on 16 vCPUs (AMD EPYC).", "Our DFT code, r²SCAN single point, 2 runs (28 atoms): 15 s (28 k-points) and 26 s (120 k-points) on 4 vCPUs (Intel Xeon).", "Our DFT code, r²SCAN single point with band energies, 2 runs (28 atoms): 10 s (48 k-points, bands at 4 k-points) and 17 s (28 k-points, bands at 75 k-points) on 16 vCPUs.", "Our DFT code, r²SCAN single point with band energies, 2 runs (28 atoms, 28 k-points): 17 s (bands at 36 k-points) and 17 s (bands at 10 k-points) on 4 vCPUs (Intel Xeon 6975P-C).", "Our DFT code, HSE06 single point with band energies (28 atoms, 18 k-points, bands at 5 k-points): 2.5 min on 16 vCPUs (AMD EPYC).", "Our DFT code, r²SCAN DFPT Γ-point phonons, permittivity and Born charges with their ground state (28 atoms, 28 k-points, further k-points of its own for the field's response): 2.4 min on 4 vCPUs (AMD EPYC 9R45).", "pydefect, finite-size charge corrections, 12 runs: 2 to 4 s each on 4 vCPUs, summing to 32 s.", "Its runs, timed or not, include those on the perfect crystal, and the semilocal search for the defect's structures."]}}